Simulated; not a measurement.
{"formula": "Sc2ZrCu9", "space_group": "R-3m", "property": "electric field gradients and quadrupole couplings", "method": {"name": "r²SCAN", "program": "dft", "known_error": "In our tests on 74 crystals, 83 quadrupole couplings of various elements lay typically 10% from the measured ones, and within 25% four times in five, though small ones can be far off."}, "notes": ["The gradients are for atoms at rest. Vzz is the tensor's principal value of largest size. A coupling is the size of eQVzz/h, for the isotope's tabulated quadrupole moment Q (Stone, IAEA, INDC(NDS)-0833, 2021). A site's number counts its element's sites in the structure's order."], "caution": "Some of these results are doubtful; see the notes after them.", "values": {"sites": {"Sc": {"Vzz_1e21_V_per_m2": -0.42, "asymmetry": 0.0, "isotope": "45Sc", "quadrupole_coupling_size_MHz": 2.23, "highest_NQR_line_MHz": 0.477}, "Zr": {"Vzz_1e21_V_per_m2": 5.45, "asymmetry": 0.0, "isotope": "91Zr", "quadrupole_coupling_size_MHz": 23.2, "highest_NQR_line_MHz": 6.96}, "Cu1": {"Vzz_1e21_V_per_m2": -4.42, "asymmetry": 0.0, "Vzz_axis": "along c", "isotope": "63Cu", "quadrupole_coupling_size_MHz": 23.5, "highest_NQR_line_MHz": 11.8}, "Cu2": {"Vzz_1e21_V_per_m2": -3.37, "asymmetry": 0.0, "Vzz_axis": "along c", "isotope": "63Cu", "quadrupole_coupling_size_MHz": 17.9, "highest_NQR_line_MHz": 8.96}, "Cu3": {"Vzz_1e21_V_per_m2": 3.2, "asymmetry": 0.9, "Vzz_axis": "at right angles to c", "isotope": "63Cu", "quadrupole_coupling_size_MHz": 17.0, "highest_NQR_line_MHz": 9.58}}}, "structure": {"cell": {"a": 4.916, "c": 24.275}, "sites": [["Sc", "6c", 0, 0, 0.1408], ["Zr", "3a", 0, 0, 0], ["Cu", "3b", 0, 0, 0.5], ["Cu", "6c", 0, 0, 0.333], ["Cu", "18h", 0.1657, 0.8343, 0.2499]], "relaxed_in": "r²SCAN", "starting_structure": "a calculated one from the Alexandria database"}, "ground_state": {"method": "r²SCAN", "program": "dft", "energy_above_hull_meV_per_atom": 50, "magnetic_order": "none"}, "notes_on_the_results": {"notes": ["By Löwdin's projections, Cu1's d orbitals hold 9.72 electrons, and dxy + dx²−y² − (dxz + dyz)/2 − dz² is −0.02, with z along the axis of Vzz; Cu2's d orbitals hold 9.72 electrons, and dxy + dx²−y² − (dxz + dyz)/2 − dz² is −0.03, with z along the axis of Vzz; Cu3's d orbitals hold 9.73 electrons, and dxy + dx²−y² − (dxz + dyz)/2 − dz² is +0.02, with z along the axis of Vzz. These counts move charge from anions to cations, so they compare only between sites with like neighbours, and to about 0.03 electron. A positive imbalance makes Vzz more positive, but uneven p orbitals, which aren't counted, often outweigh it.", "At Sc and Zr, a coarser mesh of k-points may change the gradient by up to a quarter, or by 0.04 × 10²¹ V/m² where it is small.", "Where the asymmetry is near 1, Vzz's sign and axis say little."]}, "run_times": {"this_property": ["r²SCAN single point with electric field gradients (12 atoms, 1,323 k-points): 24 s on 16 vCPUs (Intel Xeon).", "r²SCAN single point with electric field gradients (12 atoms, 500 k-points): 32 s on 4 vCPUs (Intel Xeon).", "r²SCAN single point (12 atoms, 500 k-points): 47 s on 4 vCPUs (Intel Xeon).", "Together these used 12 vCPU-minutes."]}}